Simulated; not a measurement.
{"formula": "WIr2", "space_group": "Cmcm", "property": "electric field gradients and quadrupole couplings", "method": {"name": "r²SCAN", "program": "dft", "known_error": "These runs use's own PAW data, which differ from the ground state's."}, "notes": ["The gradients are for atoms at rest. Vzz is the tensor's principal value of largest size. A coupling is the size of eQVzz/h, for the isotope's tabulated quadrupole moment Q (Stone, IAEA, INDC(NDS)-0833, 2021). A site's number counts its element's sites in the structure's order.", "Spin–orbit coupling is left out, which can move the gradients at and beside W and Ir. In our tests it moved some heavy elements' by next to nothing, and Bi's in Bi₂Se₃ by over half.", "We haven't compared a gradient at W with measurement, so the known error doesn't cover it."], "caution": "Some of these results are doubtful; see the notes after them.", "structure": {"cell": {"a": 3.883, "b": 11.64, "c": 3.895}, "sites": [["W", "4c", 0, 0.0885, 0.25], ["Ir", "4c", 0, 0.4203, 0.25], ["Ir", "4c", 0, 0.7485, 0.25]], "relaxed_in": "r²SCAN", "starting_structure": "a calculated one from the Alexandria database"}, "values": {"sites": {"W": {"Vzz_1e21_V_per_m2": 3.16, "asymmetry": 0.78}, "Ir1": {"Vzz_1e21_V_per_m2": 2.99, "asymmetry": 0.48, "Vzz_axis": "along a", "isotope": "191Ir", "quadrupole_coupling_size_MHz": 59.0, "highest_NQR_line_MHz": 30.6}, "Ir2": {"Vzz_1e21_V_per_m2": -1.57, "asymmetry": 0.59, "Vzz_axis": "along b", "isotope": "191Ir", "quadrupole_coupling_size_MHz": 31.0, "highest_NQR_line_MHz": 16.4}}}, "ground_state": {"method": "r²SCAN", "program": "dft", "energy_above_hull_meV_per_atom": 100, "magnetic_order": "none"}, "notes_on_the_results": {"notes": ["At Ir1, a coarser mesh of k-points changes the gradient by 5%.", "At Ir2, a coarser mesh of k-points changes the gradient by 6%.", "By Löwdin's projections in the DFT code, Ir1's d orbitals hold 7.88 electrons, and dxy + dx²−y² − (dxz + dyz)/2 − dz² is 0.00, with z along the axis of Vzz; Ir2's d orbitals hold 7.88 electrons, and dxy + dx²−y² − (dxz + dyz)/2 − dz² is −0.02, with z along the axis of Vzz. These counts move charge from anions to cations, so they compare only between sites with like neighbours, and to about 0.03 electron. A positive imbalance makes Vzz more positive, but uneven p orbitals, which aren't counted, often outweigh it.", "The gradient at Ir1 and Ir2 is less sure than the known error says.", "At W, a coarser mesh of k-points may change the gradient by up to a quarter, or by 0.04 × 10²¹ V/m² where it is small.", "The remaining notes are on the crystal's structure and ground state.", "The crystal lies 100 meV per atom above another structure of this formula, one from Alexandria in space group Pnma."]}, "run_times": {"this_property": ["r²SCAN single point with electric field gradients (6 atoms, 4,500 k-points): 63 s on 4 vCPUs (Intel Xeon).", "r²SCAN single point with electric field gradients on a coarser k-mesh as a check (6 atoms, 2,112 k-points): 81 s on 4 vCPUs (Intel Xeon).", "r²SCAN single point (6 atoms, 972 k-points): 25 s on 4 vCPUs (Intel Xeon).", "Together these used 11 vCPU-minutes."]}}